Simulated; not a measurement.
{"formula": "Mn3ClF5", "space_group": "Cmmm", "property": "refractive index and optical absorption", "method": {"name": "r²SCAN+U by independent particles, moved to HSE06's gap, without excitons, local fields, phonons or spin–orbit coupling", "program": "dft", "known_error": "We have no test on magnets, and in our tests on 54 other crystals with direct gaps over 1.2 eV, it missed the refractive index measured below the gap by 3% on average."}, "notes": ["In a magnet one shift for all transitions is crude, and those within an ion's own shell, which colour many such crystals, are missing.", "The onsets share the error of HSE06's gap. We have no test on such salts of divalent manganese, and in our tests on ten ionic halides without moments, to which it gave 4 to 6 eV, HSE06 was 1.1 to 2.6 eV narrower than the measured band gap.", "The remaining notes are on the crystal's structure and ground state.", "In our tests on five chlorides and bromides, the gap in r²SCAN with a U was up to 1.5 eV too narrow. We have tested no fluoride, whose gap may be several eV too narrow.", "r²SCAN+U can choose the wrong magnetic order, or give one to a crystal that really has none."], "structure": {"cell": {"a": 6.804, "b": 22.372, "c": 3.399}, "sites": [["Mn", "2a", 0, 0, 0], ["Mn", "2c", 0.5, 0, 0.5], ["Mn", "4i", 0, 0.3403, 0], ["Mn", "4j", 0, 0.1891, 0.5], ["Cl", "4i", 0, 0.1075, 0], ["F", "4h", 0.1969, 0, 0.5], ["F", "4i", 0, 0.2433, 0], ["F", "4i", 0, 0.4364, 0], ["F", "8q", 0.19, 0.3259, 0.5]], "relaxed_in": "r²SCAN+U (U = 1.7 eV on Mn)", "starting_structure": "a calculated one from the Alexandria database"}, "values": {"refractive_index_at_long_wavelengths": 1.6, "electronic_permittivity": 2.56, "refractive_index_at_589_nm": 1.62, "refractive_index_at_589_nm_by_polarisation": {"along a": 1.58, "along b": 1.65, "along c": 1.62}, "birefringence_at_long_wavelengths": 0.071, "birefringence_at_589_nm": 0.076, "abbe_number": 52, "onset_of_direct_absorption_at_1_per_μm_eV": 5.7, "onset_above_band_gap_eV": 1.29, "onset_of_direct_absorption_at_10_per_μm_eV": 6.32, "direct_absorption_at_589_nm_per_μm": 0, "efficiency_of_an_ideal_solar_cell_0.5_μm_thick_by_direct_absorption_percent": 0.0}, "ground_state": {"method": "r²SCAN+U", "program": "dft", "energy_above_hull_meV_per_atom": 37, "magnetic_order": "ferrimagnetic"}, "notes_on_the_results": {"notes": ["Every transition is moved up by 0.96 eV, which makes the least direct gap 4.50 eV, as in HSE06. The band gap in HSE06 is 4.41 eV, and without a phonon or the flip of a spin nothing is absorbed between the two.", "The transition across r²SCAN+U's least direct gap, at Γ, is weak: its Kane energy 2|p|²/m is 0.02 eV, as a mean over polarisations (0.00 along a, 0.00 along b and 0.06 along c). The first transition at that point whose mean Kane energy is 1 eV or more lies 2.15 eV higher.", "Direct absorption that is under 1 per μm, but can still matter in a thick piece, begins at the least direct gap of 4.50 eV.", "Some polarisation reaches 1 per μm at 5.61 eV, and at 5.77 eV all of them do, a spread of 0.16 eV. By axis, it is first reached at 5.77 eV along a, 5.61 eV along b and 5.77 eV along c.", "Up to 12 eV, the mean ε₂, smoothed by 0.1 eV, has peaks of 1.4 at 7.6 eV and 2.4 at 10.0 eV."]}, "run_times": {"this_property": ["HSE06 single point with band energies (18 atoms, 18 k-points, bands at 5 k-points, spin-polarised): 14 s on 16 vCPUs (Intel Xeon 6975P-C).", "r²SCAN+U single point with independent-particle optics (18 atoms, 144 k-points, 173 bands, k·p interpolation between the k-points, spin-polarised): 2.1 min on 16 vCPUs (Intel Xeon).", "r²SCAN+U single point with independent-particle optics (18 atoms, 144 k-points, 1 k-point for the optics, 62 empty bands, spin-polarised): 47 s on 16 vCPUs (Intel Xeon).", "Together these used 50 vCPU-minutes."]}}